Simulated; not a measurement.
{"formula": "CoBr2", "space_group": "P-3m1", "property": "the gap and the moments in a hybrid functional", "method": {"name": "a hybrid functional, starting from the crystal as relaxed in r²SCAN+U+rVV10 (U = 2.3 eV on Co)", "program": "dft", "settings": {"hybrid": "B3LYP"}, "run_in": "B3LYP", "as_run": ["The DFT code calculated the crystal as relaxed in r²SCAN+U+rVV10, with no atom moved and in its magnetic order, in B3LYP, which has 20% exact exchange at every range, with parameters fitted to molecules."], "in_general": "Bands and any moments are made self-consistent in the hybrid from the ground state's magnetic order, with atoms held and without spin–orbit coupling. The less a crystal screens, the more exact exchange it needs. In our tests against 125 nonmagnetic solids' measured gaps, HSE06 was mostly nearer where PBE0 gave under 5 eV, which averaged 0.5 too wide. PBE0 was nearer above. Beyond 6.5 eV both fell short. The DFT code gives the levels and the moments, and our own scripts find the band edges among them."}, "values": {"band_gap_by_B3LYP_in_eV": 3.4}, "structure": {"cell": {"a": 3.745, "c": 6.101}, "sites": [["Co", "1a", 0, 0, 0], ["Br", "2d", "1/3", "2/3", 0.2356]], "relaxed_in": "r²SCAN+U+rVV10 (U = 2.3 eV on Co)", "starting_structure": "a calculated one from the Materials Project"}, "notes_on_the_results": {"notes": ["The DFT code calculated the crystal as relaxed in r²SCAN+U+rVV10, with no atom moved and in its magnetic order, in B3LYP, which has 20% exact exchange at every range, with parameters fitted to molecules.", "Band gap (B3LYP): 3.40 eV, direct. That is in the zone of the magnetic cell, which is twice as large as the crystal's primitive cell and folds its bands. r²SCAN+U+rVV10's own gap is 2.66 eV, and direct.", "Moments in B3LYP: Co 2.62 (2.66 before) μB, with a net moment of 0.00 μB per formula unit."]}, "run_times": {"this_calculation": ["B3LYP single point with band energies (6 atoms, 72 k-points, bands at 1 k-point, spin-polarised): 66 s on 16 vCPUs (Intel Xeon)."]}}